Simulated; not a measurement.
{"defect": "a dangling bond on Si, backed by three N", "passivant": "F", "place": "1.0 Å into the amorphous Si₃N₄ from interface 2, the N face, (000-1), of GaN under Si₃N₄", "stack": "Si₃N₄ on the polar faces of GaN", "series": ["one dangling bond's passivants (at H168, a dangling bond on Si, backed by three N) in a stack of Si₃N₄ on the polar faces of GaN, by the passivant", "F on the dangling bonds in a stack of Si₃N₄ on the polar faces of GaN", "F, at the dangling bond that H168 leaves in a stack of Si₃N₄ on the polar faces of Al₀.₂₅Ga₀.₇₅N, and in stacks of the same bonding, by the channel's share of Al"], "model": "The clean cell has 292 atoms and is 11.5 × 11.5 Å in the plane. It repeats 12 Å of GaN and 11 Å of amorphous Si₃N₄, with no vacuum. In the plane the GaN has r²SCAN's lattice constant (a = 3.184 Å). The film is one small network of about 3.0 g/cm³, which stands in for the glass. 10% of its atoms are H, which its band edges and permittivity leave out. Interface 1 has 13 Ga–N bonds to the film. Interface 2 has seven N–Si bonds to the film, with three threefold N atoms left unbonded to it. Both faces' bonding was chosen by counting electrons, to fill every bond and to offset the crystal's polarisation. In r²SCAN the highest filled level, which lies mostly on N in the film, is 0.4 eV over the channel's valence edge. The cell has one twofold N atom, five fourfold N atoms and one fivefold Si atom. The cell is one of 48 networks that were annealed by switching bonds under a model of springs, with 21 H atoms on chosen sorts of site. The learned potential PET-MAD relaxed the lowest, and r²SCAN chose among eight for a low energy, a clean gap, a small field in the channel and a usual density. The cell was aged until 47 anneals and pushes with PET-MAD proposed nothing that r²SCAN put 0.01 eV lower. r²SCAN then relaxed its atoms and its period. A real interface has many local structures, and this is only one.", "method": "Plane-wave PAW DFT in our DFT code, with waves that fade out about a cutoff of 510 eV and end at 561, the one k-point (¼, ¼, ¼) and 0.01 eV of Gaussian smearing. The meta-GGA r²SCAN and the screened hybrid HSE06 each relaxed all the atoms, at a fixed lattice. The learned potential PET-MAD, which knows no charge, relaxed 12 starts of the bare defect and 40 with the passivant, and proposed their forms. Rough neutral single points, and then the relaxed states' orbitals, suggested which charges could be stable with the Fermi level between about 0.0 and 4.8 eV on HSE06's scale below. No charge past ±4 was tried, nor past ±2 in a cell that differs from the clean one only by an O atom or an added H. r²SCAN relaxed the likeliest forms, and any that were built by rule, with the charge +1, 0 or −1 when bare and +2, +1 or 0 with the passivant. In each charge that the passivated one held, it also relaxed any new form among the lowest two that another learned potential found from those forms and 32 or more distortions. For the passivated defect that search had two rounds, whose starts and forms are counted together, repeats included. The second had more and other distortions, and handed up to twice as many forms to r²SCAN. HSE06 relaxed the lowest of them, and further starts. Each charge's lowest state was then solved again with a free spin and a search for lower electronic states. A charge counts only if it stays at the defect, and its periodic images are removed by this study's own solution of Komsa and Pasquarello's model for layered dielectrics. The single points are only of the charges that HSE06 holds. So small a cell can't show a shallow level. A layer's band edges are calculated apart, in the same functional on a k-mesh, and lined up by the potential at its inner atoms. They are the bulk material's, and lack a thin layer's confinement, though a monolayer's are those of the lone sheet. A crystal's have r²SCAN's shift from spin–orbit coupling, which nothing else has, and a glass's lie in the tails of its bands. No energy has vibrations or temperature.", "known_errors": "Against 10 measured activation energies of H₂'s reaction with dangling bonds and of the H's loss, with zero-point terms, HSE06 was 0.35 eV off on average (16% of their size). That missed our marks, but beat predicting no change between like cases. The others' mean misses were: HISS 0.36 eV (17%), r²SCAN 0.39 eV (18%). At the Si and Ge of a channel, its barriers counted from H₂ in the gas were on average 0.33 eV too low (21%), and its energies to free an H atom 0.48 eV too high (18%). Some of the measured barriers count from H₂ dissolved in the oxide, which could move that first error by 0.1 eV (6%) either way. Those are all in Si, SiGe, SiC or SiO₂, and no other material's, passivant's or step's energy was checked. r²SCAN's anharmonic X–H stretches were on average 2.6% from 12 measured ones, some of them on free surfaces. That failed our check, as it did no better between like cases than predicting no change. Against 10 measured levels of dangling bonds at Si and SiC under SiO₂, HSE06 was 0.58 eV off on average (28% of the gap). That failed our check, as it did no better between like cases than predicting no change. On Si its +1/0 levels were on average 0.31 eV too low (28%), and its 0/−1 levels 0.13 eV too high (12%). On SiC those of a C adatom over a second-layer C, which may not be the measured centre, were 2.01 eV too high (62%). On the hollow site, which was tried afterwards, its +1/0 level was 0.43 eV too low (13%), and its 0/−1 level 0.92 eV too high (28%). Against 46 measured levels of main-group defects in bulk crystals, placed in the middle of such stacks' channels, HSE06 gave a value for 43, and was 0.13 eV off on average (7% of the gap). That missed our marks, but beat predicting no change between like cases. Against 24 measured levels of transition metals placed likewise, HSE06 was 0.18 eV off on average (13% of the gap). That passed our check. Against 9 measured levels in insulators, which are less surely assigned, HSE06 gave a value for 7, and was 0.54 eV off on average (8% of the insulator's calculated gap), mostly too low. That missed our marks, but beat predicting no change between like cases. Against 36 measured valence offsets at insulators, HSE06 was 0.73 eV off on average (36% of their size), mostly too low. That missed our marks, but beat predicting no change between like cases. HSE06's isotropic hyperfine couplings were a median of 22% from 9 measured ones. That missed our marks, but beat predicting no change between like cases. This stack's HSE06 barrier for holes from amorphous Si₃N₄ into GaN, at its (0001) face, is 0.10 eV (23%) over the median of 4 laboratories' measurements, which span 1.6 eV. This stack's HSE06 barrier for holes from GaN into amorphous Si₃N₄, at its (000-1) face, is 0.51 eV (11% of the latter layer's calculated gap) under the median of 2 laboratories' measurements. At the nitride's K centre (a dangling bond on Si with three N behind it), HSE06 had the neutral's spin on that Si, as measured, at 6 of 6 sites, and the measured negative U at 2 of 6 sites (with no value at 1). The mean of its two levels was 1.22 eV too low (27% of the gap). This is no independent check. A 4×4 k-mesh moved r²SCAN's formation energies of seven defects by up to 0.03 eV (about 1%) in a stack on Si that is 12 Å wide, and a Si vacancy's by 0.18 eV (about 5%) in one of 11 Å. The search for forms had one round unless the method says two, and it can miss a lower one, above all in a glass. After one round, a harder search put some charge over 0.1 eV lower in r²SCAN in 18 of 70 random defects, by 0.55 eV on average (19% of those formation energies) and up to 1.3. After two, a third round did so in 8 of 50 others, by 0.47 eV on average (23% of those formation energies) and up to 1.0. A state with fewer than two unpaired electrons had our DFT code's light search for lower electronic states, and its standard one lowered none of 180 such states. In 139 defects, VASP's r²SCAN levels on the same structures differed by 0.02 eV on average (0.8% of the first layer's HSE06 gap). In 73 cases drawn at random, a wider search from another seed found a passivated form over 0.1 eV lower in r²SCAN for 21, by up to 3.44 eV (74% of its binding energy). In 69 cases, VASP's r²SCAN binding energy on the same structures differed by 0.03 eV on average (0.5%).", "notes": ["The stack was built round an H atom at this site, so a larger passivant may have less room than one that was there as the insulator grew.", "In each charge the search preferred forms in which the passivant stays as a cap on that atom. One with other bonds can be lower.", "The lone interstitial: In HSE06's charge −1 it brings the new bonds Si190–N245, Si206–N269 and Si206–F293. Charge +1 is lower in part of the gap, with holes in a new bond between two of the stack's anions beside the F.", "In HSE06 the valence band of amorphous Si₃N₄ reaches into the gap of GaN, to 0.31 eV, so a level or a Fermi level under that lies in that band.", "Bare: The defect may have further levels in its own layer's wider gap, since a charge whose orbital lies in the bands of GaN can't be kept on it here.", "Bare: At a level outside the gap of GaN, one of the two charges would in time give its carrier to those bands. It stays at the defect here, since this thin cell's gap is wider or its own atoms hold it.", "With the passivant: In HSE06's charge +2 the stack's own anions have bonded to each other (N259–N273), which takes two holes. A level that makes such a bond may be the stack's own, and the search reaches it beside only some defects.", "With the passivant: The defect may have further levels in its own layer's wider gap, since a charge whose orbital lies in the bands of GaN can't be kept on it here.", "With the passivant: A level within about 1 eV of an edge of amorphous Si₃N₄ may be that of a carrier which the glass traps by itself, beside the defect."], "conventions": "Edges, levels and orbitals count from each functional's own valence edge of GaN, where that layer comes nearest to the bare defect, though a lone interstitial inside that layer counts from the edge at its own place. A built-in field makes that edge vary with depth, which moves any energy that changes the charge. A binding energy is what it takes to remove the passivant, and a reaction energy is negative where passivation gives energy off. An energy at an edge or at mid-gap has the Fermi level there in GaN, and each defect in its lowest held charge. Atoms keep their numbers in the clean stack, added ones follow those, and z runs across the layers. Each near atom is at its periodic image nearest the defect, so a bond may cross the cell's edge. An IAO charge is an atom's charge in our DFT code's intrinsic atomic orbitals.", "band_edges_eV": {"HSE06": {"GaN": {"valence": 0.0, "conduction": 3.21}, "amorphous Si₃N₄": {"valence": 0.31, "conduction": 4.76}}, "HISS": {"GaN": {"valence": 0.0, "conduction": 4.06}, "amorphous Si₃N₄": {"valence": 0.24, "conduction": 5.52}}, "TASK": {"GaN": {"valence": 0.0, "conduction": 3.11}, "amorphous Si₃N₄": {"valence": 0.4, "conduction": 4.91}}, "r²SCAN": {"GaN": {"valence": 0.0, "conduction": 2.36}, "amorphous Si₃N₄": {"valence": 0.4, "conduction": 3.95}}, "G₀W₀ from HSE06, in the bulk crystal, on HSE06's scale, with no like correction to the defect's levels": {"known_error": "G₀W₀'s edges aren't shown to be better than the hybrids'. It has no vertex terms or vibrations, its gap of Si is 1.41 eV, or 26% over the 1.12 measured at room temperature, and a start from r²SCAN made seven crystals' gaps 6 to 15% narrower.", "GaN": {"valence": -0.8, "conduction": 3.11}}}, "binding_energy_eV": {"against a free F atom": {"with both in charge 0": {"HSE06": 6.6, "HISS": 6.79, "r²SCAN": 6.78}, "at the valence edge": {"HSE06": 4.47, "HISS": 4.86}, "at mid-gap": {"HSE06": 5.15, "HISS": 5.45, "r²SCAN": 5.59}, "at the conduction edge": {"HSE06": 6.6, "HISS": 6.52, "r²SCAN": 6.77}}, "against interstitial F, as found at one place 4.7 Å into the amorphous Si₃N₄": {"at the valence edge, with that as the fluoride ion": {"HSE06": 3.48}, "at mid-gap, with that as the fluoride ion": {"HSE06": 2.55, "r²SCAN": 2.41}, "at the conduction edge, with that as the fluoride ion": {"HSE06": 2.4, "r²SCAN": 2.41}, "at the valence edge, with that in its lowest charge, which in HSE06 is +1": {"HSE06": -1.09}, "at mid-gap, with that in its lowest charge, which in HSE06 is +1": {"HSE06": 1.19, "r²SCAN": 1.72}}}, "reaction_energy_at_mid-gap_eV": {"exchanging atoms with F₂ molecules": {"HSE06": -4.37, "HISS": -4.81, "r²SCAN": -4.73}, "from HF, giving off 1/2 H₂": {"HSE06": -1.46, "HISS": -1.76, "r²SCAN": -1.92}}, "effect on the gap of GaN": {"bare, it has a deep level in the gap; with the passivant, it has a deep level in the gap, apart from carriers that the stack's own atoms trap beside it": ["HSE06", "HISS"], "bare, it has a deep level in the gap; with the passivant, it is neutral across the gap, apart from carriers that the stack's own atoms trap beside it": ["TASK"], "bare, it has the charge +1 across the gap, as a fixed charge or an ionised donor; with the passivant, it is neutral across the gap, apart from carriers that the stack's own atoms trap beside it": ["r²SCAN"]}, "lowest_held_charges_as_the_Fermi_level_rises_through_that_gap": {"bare": {"HSE06": ["+1", "0"], "HISS": ["+1", "0", "−1"], "TASK": ["+1", "0", "−1"], "r²SCAN": ["+1"]}, "passivated": {"HSE06": ["+2", "+1 (with carriers in a trap beside the site)", "0"], "HISS": ["+2", "+1 (with carriers in a trap beside the site)", "0"], "TASK": ["+1 (with carriers in a trap beside the site)", "0"], "r²SCAN": ["+1 (with carriers in a trap beside the site)", "0"]}}, "charge_transition_levels_eV": {"bare": {"+1/0": {"HSE06": 3.06, "HISS": 3.36, "TASK": 2.65, "r²SCAN": 2.37}, "0/−1": {"HSE06": 3.23, "HISS": 3.79, "TASK": 3.09, "r²SCAN": 2.71}}}, "agreement_of_the_functionals": {"spread_of_the_binding_energy_at_mid-gap": "0.44 eV, or 9% of HSE06's binding energy", "all_give_the_reaction_with_the_elements_one_sign": true}, "bare_at_mid-gap_in_HSE06": [{"charge": "+1", "net_spin_moment_mu_B": 0, "atoms": [{"atom": "Si167", "bonds_angstrom": {"N259": 1.722, "N248": 1.754, "N8": 1.776, "N7": 1.936}, "bond_angles_degrees": [93.6, 105.9, 110.9, 113.9, 115.3, 115.9], "iao_charge": 1.46, "iao_charge_in_the_clean_stack": 1.28}], "new_bonds_angstrom": {"N7–Si167": 1.94}, "largest_move_of_a_host_atom_angstrom": {"within 5 Å": 1.27, "beyond": 0.14}, "included_correction_for_periodic_images_eV": 0.1}], "passivated_in_HSE06": [{"charge": "+2", "net_spin_moment_mu_B": 0, "atoms": [{"atom": "F293", "bonds_angstrom": {"Si167": 1.604}, "iao_charge": -0.52}, {"atom": "Si167", "bonds_angstrom": {"F293": 1.604, "N259": 1.697, "N8": 1.758, "N248": 1.776}, "bond_angles_degrees": [98.2, 106.6, 107.4, 109.6, 114.5, 119.1], "iao_charge": 1.61, "iao_charge_in_the_clean_stack": 1.28}, {"atom": "Si188", "bonds_angstrom": {"N274": 1.697, "N249": 1.699, "N4": 1.765, "N1": 1.845}, "bond_angles_degrees": [96.9, 102.4, 102.6, 111.1, 119.9, 124.6], "iao_charge": 1.49, "iao_charge_in_the_clean_stack": 1.49}, {"atom": "N259", "bonds_angstrom": {"N273": 1.617, "Si167": 1.697, "Si195": 1.71}, "bond_angles_degrees": [61.2, 108.8, 116.3], "iao_charge": -0.77, "iao_charge_in_the_clean_stack": -1.09}, {"atom": "Si189", "bonds_angstrom": {"N235": 1.672, "N257": 1.684, "N248": 1.773, "N179": 2.157}, "bond_angles_degrees": [75.0, 103.4, 105.4, 113.0, 122.8, 137.9], "iao_charge": 1.48, "iao_charge_in_the_clean_stack": 1.46}, {"atom": "N273", "bonds_angstrom": {"N259": 1.617, "Si195": 1.695, "Si227": 1.767}, "bond_angles_degrees": [62.1, 115.7, 138.5], "iao_charge": -0.76, "iao_charge_in_the_clean_stack": -1.07}], "new_bonds_angstrom": {"N1–Si188": 1.84, "Si167–F293": 1.6, "N179–Si189": 2.16, "N259–N273": 1.62}, "broken_bonds_angstrom": {"Si188–N259": 4.13, "Si189–N273": 3.28}, "largest_move_of_a_host_atom_angstrom": {"within 5 Å": 1.31, "beyond": 0.4}, "included_correction_for_periodic_images_eV": 0.37}, {"charge": "+1", "net_spin_moment_mu_B": 1, "atoms": [{"atom": "F293", "bonds_angstrom": {"Si167": 1.601}, "iao_charge": -0.53}, {"atom": "Si167", "bonds_angstrom": {"F293": 1.601, "N259": 1.705, "N8": 1.733, "N248": 1.829}, "bond_angles_degrees": [100.0, 102.4, 109.7, 110.0, 112.4, 120.9], "iao_charge": 1.6, "iao_charge_in_the_clean_stack": 1.28}, {"atom": "N273", "bonds_angstrom": {"Si195": 1.716, "Si227": 1.742}, "bond_angles_degrees": [140.2], "iao_charge": -0.83, "iao_charge_in_the_clean_stack": -1.07}, {"atom": "Si189", "bonds_angstrom": {"N235": 1.655, "N257": 1.69, "N248": 1.772}, "bond_angles_degrees": [103.7, 115.5, 122.8], "iao_charge": 1.47, "iao_charge_in_the_clean_stack": 1.46}], "new_bonds_angstrom": {"Si167–F293": 1.6}, "broken_bonds_angstrom": {"Si189–N273": 3.28}, "largest_move_of_a_host_atom_angstrom": {"within 5 Å": 1.05, "beyond": 0.34}, "hirshfeld_spins": {"N273": 0.61, "N283": 0.17}, "hyperfine_couplings_MHz": [{"atom": "N273", "isotope": "N-14", "isotropic": 29.3, "principal_values": [-5.5, -4.6, 97.9]}, {"atom": "F293", "isotope": "F-19", "isotropic": 19.6, "principal_values": [0.9, 1.3, 56.7]}, {"atom": "N283", "isotope": "N-14", "isotropic": 34.1, "principal_values": [23.3, 23.5, 55.5]}, {"atom": "Si227", "isotope": "Si-29", "isotropic": 29.4, "principal_values": [27.5, 30.2, 30.6]}], "localised_orbitals": [{"eV": 2.1, "spin": "down", "filling": 0.0, "share_on_the_near_atoms": 0.68, "largest_shares": {"N273": 0.55, "N283": 0.16}}], "included_correction_for_periodic_images_eV": 0.09}, {"charge": "0", "net_spin_moment_mu_B": 0, "atoms": [{"atom": "F293", "bonds_angstrom": {"Si167": 1.606}, "iao_charge": -0.54}, {"atom": "Si167", "bonds_angstrom": {"F293": 1.606, "N259": 1.732, "N8": 1.735, "N248": 1.778}, "bond_angles_degrees": [100.3, 105.7, 110.0, 111.4, 112.5, 115.9], "iao_charge": 1.61, "iao_charge_in_the_clean_stack": 1.28}], "new_bonds_angstrom": {"Si167–F293": 1.61}, "largest_move_of_a_host_atom_angstrom": {"within 5 Å": 0.07, "beyond": 0.01}, "included_correction_for_periodic_images_eV": 0.0, "near_atoms_angstrom": {"F293": [-0.17, 0.76, -0.18], "Si167": [0.17, -0.76, 0.18], "N8": [0.2, -0.68, 1.91], "N248": [1.72, -1.12, -0.61], "N259": [-1.11, -1.79, -0.37], "N273": [-0.21, -0.53, -2.63], "H163": [-0.63, 2.46, 1.04], "Ga23": [-1.18, 0.62, 2.56], "Si195": [-0.74, -2.06, -2.04], "Si189": [1.46, -1.37, -2.36], "H174": [2.31, 1.86, 1.06], "Ga26": [1.91, -0.09, 2.61], "N11": [-0.67, 2.44, 2.06], "Si227": [-1.36, 0.86, -2.97], "N252": [1.86, 1.44, -2.54], "Si219": [3.33, -1.03, 0.05], "Ga20": [-0.25, -2.48, 2.57], "N271": [-0.75, 2.51, -2.54], "Si188": [-2.21, -3.02, 0.26]}}], "higher_forms_with_the_passivant": {"charge +1": {"r²SCAN": [{"eV_higher": 2.26, "net_spin_moment_mu_B": 1, "new_bonds_angstrom": {"N1–Si188": 1.85, "Si167–F293": 1.61, "N259–N273": 1.67}, "broken_bonds_angstrom": {"Si188–N259": 4.04, "Si189–N273": 3.38}}]}, "charge 0": {"r²SCAN": [{"eV_higher": 0.51, "net_spin_moment_mu_B": 0, "new_bonds_angstrom": {"Si167–F293": 1.62, "Si190–N244": 2.04, "Si195–N288": 1.85}, "broken_bonds_angstrom": {"Si190–N288": 3.73, "Si195–N235": 3.51}}, {"eV_higher": 1.07, "net_spin_moment_mu_B": 0, "new_bonds_angstrom": {"H163–N263": 1.05, "Si167–F293": 1.6}, "broken_bonds_angstrom": {"N11–H163": 2.2}}]}}, "run_times": ["r²SCAN relaxation in our DFT code, 28 runs (291 to 293 atoms): 60 to 1,205 s each on 16 vCPUs (AMD EPYC, Intel Xeon).", "search of the defect's forms with the learned potential PET-MAD, 5 runs (291 to 293 atoms): 205 to 980 s each on 16 vCPUs (AMD EPYC, Intel Xeon).", "r²SCAN single point with a search for lower states in our DFT code, 5 runs (291 to 292 atoms): 124 to 329 s each on 16 vCPUs (AMD EPYC, Intel Xeon).", "r²SCAN rough single points on the proposed forms in our DFT code, 11 runs (291 to 293 atoms): 95 to 349 s each on 16 vCPUs (AMD EPYC, Intel Xeon).", "HSE06 relaxation in our DFT code, 4 runs (292 to 293 atoms): 363 to 520 s each on 16 vCPUs (AMD EPYC, Intel Xeon).", "HSE06 single point with a search for lower states in our DFT code, 7 runs (292 to 293 atoms): 599 to 1,312 s each on 32 vCPUs (AMD EPYC, Intel Xeon).", "HSE06 relaxation in our DFT code, 3 runs (291 atoms): 21 to 39 s each on one H200.", "HSE06 single point with a search for lower states in our DFT code, 3 runs (291 atoms): 36 to 51 s each on one H200.", "HISS single point with a search for lower states in our DFT code, 3 runs (291 atoms): 60 to 78 s each on one H200.", "HISS single point with a search for lower states in our DFT code (292 atoms): 620 s on 32 vCPUs (AMD EPYC).", "TASK single point with a search for lower states in our DFT code, 4 runs (291 to 292 atoms): 135 to 543 s each on 16 vCPUs (AMD EPYC, Intel Xeon).", "relaxations with a learned potential, and not DFT, 10 runs (292 to 293 atoms): 7 to 26 s each on one shared H100.", "r²SCAN relaxation in our DFT code, 13 runs (292 to 293 atoms): 12 to 24 s each on one H100.", "r²SCAN single point with a search for lower states in our DFT code, 6 runs (292 to 293 atoms): 13 to 17 s each on one H100.", "HSE06 relaxation in our DFT code, 2 runs (292 to 293 atoms): 797 to 1,140 s each on 32 vCPUs (Intel Xeon).", "HSE06 relaxation in our DFT code (292 atoms): 17 s on one H100.", "HISS single point with a search for lower states in our DFT code, 3 runs (292 atoms): 53 to 62 s each on one H100.", "TASK single point with a search for lower states in our DFT code, 3 runs (292 atoms): 13 to 17 s each on one H100."]}